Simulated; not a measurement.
{"fragment": "cyclo[C(CH3)N(CH3)SiHN(CH3)]", "formula": "SiC4H10N2", "face": "NiSi(010)", "about": "Part of a network of reactions for the thermal atomic layer deposition of NiSi on itself. The slab was cut from the crystal at rev-vdW-DF2's lattice (a = 5.156, b = 3.364, c = 5.600 Å), and is 6.7 Å thick, with its lowest 40% of atoms held and Ni and Si outermost. In rev-vdW-DF2 its surface energy is 16% above that of the lowest face that was tried, (111), at chemical potentials midway between those of the film's equilibria with its two neighbouring solids. In rev-vdW-DF2's tests of this slab with Cl, CO and an adatom, a finer k-mesh than the energies' moved an energy of adsorption by up to 0.01 eV (0.9%), a wider cell (where the site was the same) by 0.05 eV (3.9%), and more held layers by 0.03 eV (2.3%), where the percentages are of those energies' mean size. Large adsorbates in the wide cell also shift the top atoms sideways, by up to 0.5 Å, which those tests don't cover. ", "method": "Plane-wave PAW DFT. rev-vdW-DF2 made the structures and vibrations, from starts that learned potentials proposed, and r²SCAN+rVV10, optB88-vdW and RPBE are single points on those structures. optB88-vdW is close kin to rev-vdW-DF2, so their agreement shows little, and RPBE has no dispersion, so it binds large fragments too weakly. A star marks what is adsorbed. Each fragment is alone in its cell on a clean face, where a film that grows is crowded and rough. Energies are electronic, with no zero-point energy unless they say so. The slab is Ni40Si40, with its lowest 32 atoms held, in a cell of 1.16 nm² by 25 Å, with a dipole correction. Its k-mesh is 2×2 shifted for structures and 3×3 shifted for energies, which are extrapolated from a Gaussian smearing of 0.2 eV. Each energy had a search for lower electronic states. rev-vdW-DF2's also tested for a magnet, and the other methods have spin only where it found one. Free molecules and solids were relaxed in rev-vdW-DF2 too, in cells and meshes of their own, and each method has one cutoff for them and the slab. Atoms count as bonded within 1.22 times the sum of their covalent radii plus 0.1 Å, and hollows of different stacking aren't told apart. Wavenumbers are with the slab held still, so by the reduced mass the stretch of a bond to one of its atoms is too low, by up to about half where that atom is much the lighter.", "search": "The learned potential PET-MAD relaxed 112 starts, which were made by docking it at random sites. It then tried 96 changes to the lowest. Another learned potential relaxed 144 more starts. DFT relaxed 5 of the proposed structures.", "known_errors": ["Against 9 binding energies of H, O and small molecules on Ru, Rh and Ir, derived from measurements, the mean absolute error was 0.33 eV (29% of the mean size) in rev-vdW-DF2, 0.49 (43%) in r²SCAN+rVV10, 0.33 (29%) in optB88-vdW and 0.29 (25%) in RPBE. In rev-vdW-DF2, all of them were too strong. RPBE's error is mostly that of NH₃ and two alkanes, which it binds too weakly or not at all. In rev-vdW-DF2, 7 differences between them of over 0.2 eV (0.61 on average) were 25% off, and 100% had the right sign. So rev-vdW-DF2 missed our pass mark (0.2 eV and 25%, with differences under 50% off and 85% right in sign). Trends between faces are barely tested. No measured case had a halogen, a precursor or a large ligand, or was on Mo or a compound.", "A random 75 early fragments were searched again, about three times as hard and from another seed. In rev-vdW-DF2 that found a state over 0.1 eV lower (3% of a mean formation energy) in 6 of them, by at most 0.8 eV. The larger ones among them had had about 50 to 65 starts on PET-MAD, where later ones have 112."], "first_starts_that_became_something_else_on_PET-MAD": {"[CH3][N]1[SiH]2[N]([CH3])[C]12[CH3]*": 55, "SiHN(C(CH3)(NCH3))(CH3)*": 15, "cyclo[C(CH3)N(CH3)SiN(CH3)]* + H*": 7, "[CH3][N]1[Si]2[N]([CH3])[C]12[CH3]* + H*": 6, "others": 3}, "formation_energy_eV": {"reaction": "4 CH4(g) + 2 NH3(g) + SiH4(g) → cyclo[C(CH3)N(CH3)SiHN(CH3)]* + 8 H2(g)", "rev-vdW-DF2": 1.98, "r²SCAN+rVV10": 2.29, "optB88-vdW": 2.01, "RPBE": 4.78, "range": "2.80 eV, 101% of their mean size (0.31 eV without RPBE)", "signs": "agree"}, "in_rev-vdW-DF2": {"bonded": "C to 1 Ni and 1 Si; N to 1 Si (×2); Si to 2 Ni and 1 Si", "bonds_to_the_slab_Å": {"C5–Ni(s)": [2.11], "C5–Si(s)": [2.38], "N6–Si(s)": [1.87], "Si11–Ni(s)": [2.26, 2.65], "Si11–Si(s)": [2.8], "N13–Si(s)": [1.86]}, "own_bonds_Å": {"C1–C5": 1.51, "C5–N6": 1.52, "N6–C7": 1.48, "N6–Si11": 1.99, "Si11–H12": 1.51, "C5–N13": 1.55, "Si11–N13": 1.91, "N13–C14": 1.48}, "bader_charge_e": -0.83, "bader_charges_e": {"C1": 0.03, "C5": 0.26, "N6": -1.49, "C7": 0.28, "Si11": 1.76, "N13": -1.52, "C14": 0.29}, "work_function_eV": {"clean": 5.01, "with_it": 3.91}, "d_band_centre_of_the_bonded_atoms_when_clean_eV": -1.77, "largest_move_of_a_slab_atom_Å": 0.2, "poses_and_their_eV_above_it_on_the_structures_mesh": [["C to 1 Ni and 1 Si; N to 1 Si (×2); Si to 2 Ni and 1 Si", 0.0], ["C to 1 Si; N to 1 Ni; Si to 2 Ni and 1 Si; N to 1 Si", 0.0], ["C to 1 Si; N to 1 Si; Si to 1 Si; N to 1 Ni", 0.11], ["C to 1 Si; N to 1 Si; Si to 2 Ni and 1 Si; N to 1 Ni", 0.17]], "structure_Å": "C1 0.00 0.00 2.97; H2 0.92 -0.59 2.99; H3 0.30 1.06 2.99; H4 -0.58 -0.22 3.88; C5 -0.75 -0.29 1.68; N6 -2.10 0.40 1.58; C7 -2.45 1.40 2.62; H8 -1.76 2.25 2.57; H9 -2.43 0.95 3.62; H10 -3.47 1.77 2.41; Si11 -3.16 -1.28 1.60; H12 -3.49 -1.27 3.08; N13 -1.31 -1.73 1.60; C14 -0.85 -2.75 2.56; H15 -1.35 -3.70 2.32; H16 0.24 -2.91 2.45; H17 -1.10 -2.46 3.59; Si(s) -0.64 -1.83 -0.13; Ni(s) 0.61 -0.01 0.10; Si(s) -2.75 0.90 -0.11; Ni(s) -4.85 -0.10 -0.06; Ni(s) -4.23 -2.56 0.07"}, "run_times": ["a search for a fragment's poses with the learned potential PET-MAD (97 atoms): 718 s on 16 vCPUs (AMD EPYC).", "relaxations with a learned potential, and not DFT (97 atoms): 24 s on one shared H100.", "rev-vdW-DF2 relaxation of a slab, 6 runs (80 to 97 atoms): 40 to 307 s each on 16 vCPUs (AMD EPYC, Intel Xeon).", "rev-vdW-DF2 single point on a slab, with a search for lower electronic states, 4 runs (80 to 97 atoms): 38 to 853 s each on 16 vCPUs (Intel Xeon).", "r²SCAN+rVV10 single point on a slab, with a search for lower electronic states, 2 runs (80 to 97 atoms): 157 to 477 s each on 16 vCPUs (AMD EPYC, Intel Xeon).", "optB88-vdW single point on a slab, with a search for lower electronic states, 2 runs (80 to 97 atoms): 35 to 108 s each on 16 vCPUs (AMD EPYC, Intel Xeon).", "RPBE single point on a slab, with a search for lower electronic states, 2 runs (80 to 97 atoms): 28 to 47 s each on 16 vCPUs (AMD EPYC).", "rev-vdW-DF2 force constants of an adsorbate by finite differences in the DFT code, 3 runs (97 atoms): 487 to 1,602 s each on 16 vCPUs (AMD EPYC, Intel Xeon)."]}